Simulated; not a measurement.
{"formula": "K2CdZn2O4", "space_group": "C2/m", "property": "effective masses", "method": {"name": "r²SCAN without spin–orbit coupling or phonons, as the bare bands' conductivity masses, averaged over each edge's carriers at 300 K", "program": "The DFT code and BoltzTraP2 26.3.1", "known_error": "In our tests against HSE06 with spin–orbit coupling, r²SCAN's mean masses were 8% off for the electrons of 12 semiconductors and 13% off for the holes of nine, which were mostly too light."}, "notes": ["A carrier's mass is the harmonic mean over directions.", "The distance to the next band is the least at one k-point, among the states within 0.1 eV of the edge.", "Values are capped at 50 mₑ. A heavier mass is only rough, and the interpolation's noise can make it far too light.", "The remaining notes are on the crystal's structure and ground state.", "The gap of an oxide of Zn, Cd, In or tetravalent Sn in r²SCAN is often half the real one."], "values": {"electron_mass_mₑ": 0.37, "electron_masses_by_direction_mₑ": {"along b": 0.33, "along a": 0.38, "normal to the ab plane": 0.41}, "electron_density_of_states_mass_mₑ": 0.36, "effective_density_of_conduction_states_at_300_K_per_cm3": 5.5e+18, "conduction_bottom_at": "Γ", "distance_to_the_next_conduction_band_eV": 2.9, "hole_mass_mₑ": 2.0, "hole_masses_by_direction_mₑ": {"along b": 0.68, "at 31° from the normal to the ab plane": "over 50", "at 10° from [10−1]": "over 50"}, "hole_density_of_states_mass_mₑ": 8.7, "effective_density_of_valence_states_at_300_K_per_cm3": 6.4e+20, "valence_top_at": "Γ", "distance_to_the_next_valence_band_eV": 0.51}, "structure": {"cell": {"a": 13.612, "b": 3.356, "c": 6.236, "beta": 108.03}, "sites": [["K", "4i", 0.1235, 0, 0.5292], ["Cd", "2a", 0, 0, 0], ["Zn", "4i", 0.3278, 0, 1.0002], ["O", "4i", 0.217, 0, 0.1718], ["O", "4i", 0.4663, 0, 0.2117]], "relaxed_in": "r²SCAN", "starting_structure": "a calculated one from the Alexandria database"}, "ground_state": {"method": "r²SCAN", "program": "dft", "energy_above_hull_meV_per_atom": 23, "magnetic_order": "none"}, "notes_on_the_results": {"notes": ["Holes, whose edge lies at Γ: 0.68 mₑ along b, 110 at 31° from the normal to the ab plane and 330 at 10° from [10−1], with a harmonic mean of 2.02. Their density-of-states mass, with all bands and valleys, is 8.66 mₑ. At the edge's own wavevector, the next band lies 0.63 eV lower. Among the states within 0.1 eV of the edge, that vertical distance falls to about 0.51 eV."]}, "run_times": {"this_property": ["r²SCAN single point with band energies (9 atoms, 80 k-points, bands at 121 k-points): 23 s on 4 vCPUs (Intel Xeon).", "r²SCAN single point with band energies, 4 runs (9 atoms, 80 k-points): from 9 s (bands at 254 k-points) to 16 s (bands at 284 k-points) on 16 vCPUs (Intel Xeon), summing to 46 s.", "BoltzTraP2, band interpolation and Boltzmann transport (9 atoms, 2 bands, 631 irreducible k-points): 8 s on 4 vCPUs (AMD EPYC).", "Together these used 14 vCPU-minutes."]}}